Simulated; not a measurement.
{"formula": "Cu3PO4", "space_group": "P-3m1", "property": "dielectric response", "method": {"name": "r²SCAN perturbation theory, at 0 K", "program": "dft", "known_error": "In our tests against measurements, in r²SCAN, electronic permittivities under 5, in transition metals' compounds, were typically 10% off (4 crystals), and static ones under 20 were 4% off (85, mostly measured at room temperature)."}, "notes": ["In our tests on crystals that have gaps under 1.5 eV and no Pb or Bi, the electronic permittivity was up to 40% off.", "Our six compounds of Cu had electronic permittivities 15 to 38% too high.", "The indices and the reflectance, at normal incidence, hold well below the gap and above the vibrations, and the polarisability is by Clausius and Mossotti's relation. A single permittivity is a mean over directions, and the single index and the reflectance follow from the mean electronic permittivity. The principal indices are listed lowest first, and the birefringence is their spread.", "Tensors have x along a and y in the plane of a and b, and a Born tensor is that of the atom at its site's listed position, with a row for each direction of the field. An element's sites are numbered in the structure's order.", "The listed frequencies are harmonic, at Γ and transverse, with each degenerate set given once. Stability away from Γ wasn't calculated.", "The remaining notes are on the crystal's structure and ground state.", "r²SCAN binds monovalent Cu in oxides too weakly against divalent Cu and the metal, by about 0.1 eV for each Cu atom in our test against measurement. So it makes Cu₂O unstable against CuO and Cu, though the real one is stable.", "r²SCAN puts Cu's and Ag's filled d levels too high, so such a compound's gap is typically 0.8 to 1.5 eV too narrow, and can close."], "caution": "Some of these results are doubtful; see the notes after them.", "structure": {"cell": {"a": 6.308, "c": 5.272}, "sites": [["Cu", "6i", 0.1332, 0.8668, 0.2343], ["P", "2d", "1/3", "2/3", 0.8076], ["O", "2d", "1/3", "2/3", 0.0991], ["O", "6i", 0.2018, 0.7982, 0.6999]], "relaxed_in": "r²SCAN", "starting_structure": "a calculated one from the Open Quantum Materials Database"}, "values": {"static_permittivity": 14.4, "electronic_permittivity": 4.66, "ionic_permittivity": 9.76, "refractive_index": 2.16, "principal_refractive_indices": [2.124, 2.175, 2.175], "birefringence": 0.051, "reflectance_below_the_gap": 0.134, "electronic_polarisability_Å3_per_formula_unit": 11.9, "static_permittivity_tensor": [[14.1, 0, 0], [0, 14.1, 0], [0, 0, 15.1]], "electronic_permittivity_tensor": [[4.73, 0, 0], [0, 4.73, 0], [0, 0, 4.51]], "born_charges_e": [{"site": "Cu", "mean": 1.2, "tensor": [[1.19, 0.05, 0.02], [0.05, 1.25, -0.01], [-0.02, 0.01, 1.17]]}, {"site": "P", "mean": 3.81, "tensor": [[4.44, 0, 0], [0, 4.44, 0], [0, 0, 2.54]]}, {"site": "O1", "mean": -1.87, "tensor": [[-1.9, 0, 0], [0, -1.9, 0], [0, 0, -1.81]]}, {"site": "O2", "mean": -1.85, "tensor": [[-2.57, 0.87, -0.44], [0.87, -1.56, 0.25], [-0.06, 0.04, -1.41]]}], "infrared_active_frequencies_cm-1": [67, 89, 103, 145, 191, 363, 414, 532, 547, 941, 995, 1037], "permittivity_that_each_adds": [0.19, 4.58, 3.26, 0.34, 0.06, 0.33, 0.1, 0.12, 0.14, 0.0, 0.56, 0.07], "other_optical_frequencies_cm-1": [6, 71, 78, 79, 92, 101, 149, 151, 191, 333, 358, 364, 394, 541, 564, 948, 977, 1018], "highest_polar_longitudinal_frequency_cm-1": 1084}, "ground_state": {"method": "r²SCAN", "program": "dft", "energy_above_hull_meV_per_atom": 98, "magnetic_order": "none"}, "notes_on_the_results": {"notes": ["The k-mesh may be coarse for the vibrations. It wasn't refined further, since a small error in their forces would change the static permittivity by under 4%.", "The least direct gap is only 1.12 eV in r²SCAN, whose gaps are usually too narrow, so the electronic permittivity and the figures that follow from it may be too large. In our tests r²SCAN's ε∞ was 7% above measurement in GaAs, but 29% in Cu₂O, whose band edge has d states.", "Of the 9.76 that the ions add to the mean permittivity, 4.58 comes from the vibration at 89 cm⁻¹ (kinetic energy 57% Cu, 33% O and 10% P) and 3.26 from that at 103 cm⁻¹ (44% O, 37% Cu and 20% P). The lowest vibration that adds 0.1 or more is at 67 cm⁻¹ (96% Cu), and adds 0.19. The polar vibrations' mean frequency, weighted by what each adds and taken over inverse squares, is 101 cm⁻¹.", "The lowest optical vibration's kinetic energy is 87% Cu and 12% O, and the highest one's 59% O and 41% P.", "The lowest frequency is too near zero to tell whether the crystal would distort, since for such a vibration a real one under 20 cm⁻¹ can't be told from an imaginary one.", "The structure's symmetry forbids piezoelectricity."]}, "run_times": {"this_property": ["r²SCAN DFPT Γ-point phonons, permittivity and Born charges with their ground state (16 atoms, 150 k-points, 150-point k-mesh for the density and further k-points of its own for the field's response): 68 s on 16 vCPUs (AMD EPYC)."]}}